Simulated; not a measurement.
{"formula": "C18H24Br4I2S8", "space_group": "C2/m", "property": "spin–orbit splittings at the band edges", "method": {"name": "r²SCAN with spin–orbit coupling", "program": "dft", "known_error": "In our tests on 11 semiconductors with no atom heavier than tellurium, r²SCAN's split-off energies were typically 5% under the measured ones (in Carrier and Wei, arXiv:cond-mat/0403409), while its gaps are usually too narrow, and its spin splittings have had only one test against measurement (Sakano et al., arXiv:1205.3005)."}, "notes": ["The bands, and so the gap, were made self-consistent with spin–orbit coupling, with no atom moved.", "The crystal has an inversion, which with time reversal keeps every level twofold, so no band's spins are split.", "Coordinates of k are in the reciprocal axes of the conventional cell."], "caution": "The crystal's structure or ground state is in some doubt; see the notes after the results.", "values": {"r²SCAN_gap_without_the_coupling_eV": 0.57, "r²SCAN_gap_with_the_coupling_eV": 0.56, "valence_top_at": "near k = (0.33, 0.33, −0.04)", "conduction_bottom_at": "zone-boundary point k = (0, 1, 0.5)", "valence_spin_splitting_meV": 0, "valence_spin_splitting_coefficient_α_eV_Å": 0, "conduction_spin_splitting_meV": 0, "conduction_spin_splitting_coefficient_α_eV_Å": 0}, "structure": {"cell": {"a": 13.326, "b": 18.848, "c": 6.181, "beta": 98.16}, "sites": [["C", "4g", 0, 0.0373, 0], ["C", "8j", 0.0417, 0.1686, 0.0811], ["C", "8j", 0.0577, 0.3139, 0.0244], ["C", "8j", 0.112, 0.3226, 0.8245], ["C", "8j", 0.1056, 0.3992, 0.7437], ["H", "8j", 0.0275, 0.4176, 0.7017], ["H", "8j", 0.0799, 0.3582, 0.136], ["H", "8j", 0.0798, 0.2859, 0.6958], ["H", "8j", 0.144, 0.4347, 0.8691], ["H", "8j", 0.1429, 0.4046, 0.5984], ["H", "8j", 0.1915, 0.3078, 0.8686], ["S", "8j", 0.0863, 0.0861, 0.1683], ["S", "8j", 0.1066, 0.2403, 0.2032], ["I", "4i", 0.2103, 0, 0.6771], ["Br", "8j", 0.2011, 0.1434, 0.6662]], "relaxed_in": "r²SCAN+rVV10", "starting_structure": "a measured one from the Crystallography Open Database"}, "ground_state": {"method": "r²SCAN+rVV10", "program": "dft", "energy_above_hull_meV_per_atom": 103, "magnetic_order": "none"}, "notes_on_the_results": {"notes": ["Without the coupling, neither edge is a threefold level that lies clear of the other bands, so no split-off energy is given.", "The remaining notes are on the crystal's structure and ground state.", "In our tests on crystals of molecules, so narrow a gap in r²SCAN+rVV10 was typically 25 to 40% narrower than HSE06's, which may itself be too narrow."]}, "run_times": {"this_property": ["r²SCAN single point, 2 runs (56 atoms): 6 s (16 k-points) and 10 s (54 k-points) on 16 vCPUs (AMD EPYC).", "r²SCAN single point with band energies, 3 runs (56 atoms, 32 k-points): from 15 s (bands at 23 k-points) to 38 s (bands at 15 k-points) on 16 vCPUs, summing to 73 s.", "r²SCAN+SOC single point with band energies (56 atoms, 24 k-points, with a search for the band edges over many further k-points): 30 s on 16 vCPUs (Intel Xeon).", "Together these used 32 vCPU-minutes."]}}